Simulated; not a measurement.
{"formula": "MgB12C2", "space_group": "Imma", "property": "effective masses", "method": {"name": "r²SCAN without spin–orbit coupling or phonons, as the bare bands' conductivity masses, averaged over each edge's carriers at 300 K", "program": "The DFT code and BoltzTraP2 26.3.1", "known_error": "In our tests against HSE06 with spin–orbit coupling, r²SCAN's mean masses were 8% off for the electrons of 12 semiconductors and 13% off for the holes of nine, which were mostly too light."}, "notes": ["A carrier's mass is the harmonic mean over directions.", "The distance to the next band is the least at one k-point, among the states within 0.1 eV of the edge.", "Coordinates of k are in the reciprocal axes of the conventional cell.", "The remaining notes are on the crystal's structure and ground state.", "The gap in r²SCAN is typically 20 to 30% too narrow, by our tests."], "values": {"electron_mass_mₑ": 0.56, "electron_masses_by_direction_mₑ": {"along b": 0.33, "along a": 0.8, "along c": 0.94}, "electron_density_of_states_mass_mₑ": 1.1, "effective_density_of_conduction_states_at_300_K_per_cm3": 3e+19, "conduction_bottom_at": "zone-boundary point k = (0.5, 0, 0.5)", "distance_to_the_next_conduction_band_eV": 0.43, "hole_mass_mₑ": 0.99, "hole_masses_by_direction_mₑ": {"along b": 0.67, "along c": 1.1, "along a": 1.5}, "hole_density_of_states_mass_mₑ": 1.5, "effective_density_of_valence_states_at_300_K_per_cm3": 4.6e+19, "valence_top_at": "near k = (0.06, 1, 0)", "distance_to_the_next_valence_band_eV": 0.18}, "structure": {"cell": {"a": 5.603, "b": 9.802, "c": 7.915}, "sites": [["Mg", "4e", 0, 0.25, 0.1379], ["B", "8h", 0, 0.0936, 0.6814], ["B", "8h", 0, 0.1671, 0.4794], ["B", "16j", 0.1615, 0.064, 0.3396], ["B", "16j", 0.2396, 0.085, 0.948], ["C", "8h", 0, 0.1619, 0.871]], "relaxed_in": "r²SCAN", "starting_structure": "a calculated one from the Materials Project"}, "ground_state": {"method": "r²SCAN", "program": "dft", "energy_above_hull_meV_per_atom": 0, "magnetic_order": "none"}, "run_times": {"this_property": ["r²SCAN single point with band energies, 6 runs (30 atoms, 45 k-points): from 3 s (bands at 54 k-points) to 21 s (bands at 280 k-points) on 16 vCPUs (AMD EPYC), summing to 71 s.", "r²SCAN single point with band energies (30 atoms, 45 k-points, bands at 1 k-point): 11 s on 4 vCPUs (Intel Xeon).", "BoltzTraP2, band interpolation and Boltzmann transport (30 atoms, 5 bands, 744 irreducible k-points): 25 s on 4 vCPUs (Intel Xeon).", "Together these used 21 vCPU-minutes."]}}